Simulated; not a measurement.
{"formula": "CaCrF5", "space_group": "C2/c", "property": "Bader charges", "method": {"name": "r²SCAN+U (U = 1 eV on Cr), with Bader's analysis of the density", "program": "our DFT code", "known_error": "In our tests on over 100 crystals, our DFT code's and VASP's mean charges of an element differed by 0.01 e in the median, and by about 0.3 e at most, in perchlorates, where our DFT code's match a calculation with all the electrons."}, "notes": ["A Bader charge is not an oxidation state: in a salt it's usually smaller, and in an alloy it also counts how the atoms share the space.", "Our own script averages the atoms' charges, and gives any maximum of the density on a bond between two like atoms of a non-metal or metalloid to those atoms.", "The remaining notes are on the crystal's structure and ground state.", "In our tests on five chlorides and bromides, the gap in r²SCAN with a U was up to 1.5 eV too narrow. We have tested no fluoride, whose gap may be several eV too narrow.", "r²SCAN+U can choose the wrong magnetic order, or give one to a crystal that really has none."], "values": {"mean_charges_e": {"Ca": 1.71, "Cr": 2.09, "F": -0.76}, "mean_basin_volumes_Å3": {"Ca": 11.6, "Cr": 7.5, "F": 15.8}}, "structure": {"cell": {"a": 8.965, "b": 6.459, "c": 7.532, "beta": 114.9}, "sites": [["Ca", "4e", 0, 0.4554, 0.25], ["Cr", "4a", 0, 0, 0], ["F", "4e", 0, 0.0758, 0.25], ["F", "8f", 0.0119, 0.2933, 0.9708], ["F", "8f", 0.23, 0.0213, 0.6185]], "relaxed_in": "r²SCAN+U (U = 1 eV on Cr)", "starting_structure": "a measured one from the Crystallography Open Database"}, "ground_state": {"method": "r²SCAN+U", "program": "our DFT code", "energy_above_hull_meV_per_atom": 7, "magnetic_order": "antiferromagnetic"}, "run_times": {"this_property": ["Our DFT code, r²SCAN+U single point with Bader charges (14 atoms, 245 k-points, spin-polarised): 18 s on 16 vCPUs (AMD EPYC)."]}}